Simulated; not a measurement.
{"material": "amorphous SiO₂/largely crystalline HfO₂ with an oxide layer of 50% Li and 50% Sr", "family": "dipole layers between amorphous silica and largely crystalline hafnia", "design": {"dopant": "Sr", "codopant": "Li", "share": 50}, "added_cations_1e14_per_cm2": {"Li": 3.63, "Sr": 3.63}, "method": "Learned potentials made this structure. NEP89 quenched the two films, and PET-MAD relaxed them, and then, with every mass set to 25 u, melted the middle of the stack at 5000 K, held it at 3200 K for 4.5 ps, cooled it to 1400 K in 9 ps and then to 100 K, and relaxed it. r²SCAN at 500 eV (PAW, Γ point, dipole correction) then relaxed it for up to 12 steps, towards 0.12 eV/Å. Atoms tagged 0 stayed where the potentials put them, and those tagged 2 moved as one body. The undoped stacks' and crystalline oxides' values were calculated beforehand in the DFT code, with the same PAW files. A threshold shift is the vacuum step of a blank, which is the same stack with a layer of HfO₂, less this stack's.", "check_against_measurements": "This method missed its check: for six elements, differences between mean shifts were 0.32 V off, where 0.25 was allowed and predicting no change gives 0.44. That supports a large change's direction, and not its size. The other quantities are unchecked. No measured shift was compared for Li. Measured with Sr alone, in other stacks: the most negative of five caps of unknown dose (Kirsch et al., Applied Physics Letters, 2008), whose shifts were 0.25 to 0.6 V in size (Sivasubramani et al., VLSI Symposium 2007).", "limits": "There is no silicon channel, gate metal or fixed charge, and the layer was put at the interface by hand. The potentials have no explicit long-range electrostatics. PET-MAD's energies favour large dipoles more than r²SCAN's do, so it probably exaggerates differences between layers. The slab's free faces can set its gap. The melt's height is fixed by an assumed volume for each oxide, which the added thickness mostly repeats.", "note": "This is one small glass. Its step scatters from glass to glass by 0.6 to 1.2 V, depending on the layer, so only the mean of many is a prediction. A state's shares are as the DFT code divides it among the atoms, and another division would give other shares.", "zero_of_the_shifts": "The blank only adds HfO₂ to HfO₂, which should shift nothing, yet its vacuum step lies 0.26 ± 0.05 V from that of the stack with no layer, for an unknown cause. So the zero of these shifts is unsure by about that much, and those from the blank were mostly more negative than the measured ones.", "threshold_shift_of_all_cells_V": {"mean": -0.884, "standard_error": 0.082, "cells": 128, "mean_from_the_stack_with_no_layer": -0.619}, "r2SCAN": {"vacuum_step_hafnia_less_silica_eV": -1.729, "slab_gap_eV": 3.7, "highest_filled_state_shares": {"Si": 0.04, "O": 0.94, "Hf": 0.0, "Sr": 0.01, "Li": 0.02}, "lowest_empty_state_shares": {"Si": 0.0, "O": 0.4, "Hf": 0.6, "Sr": 0.0, "Li": 0.0}, "threshold_shift_V": 0.201, "largest_force_left_eV_per_angstrom": 0.157, "dopants": {"Li": {"effective_coordination_number": 2.78, "oxygen_bond_angstrom": 1.91, "share_of_its_oxygens_on_Si": 1.0, "share_of_its_oxygens_on_Hf": 0.0}, "Sr": {"effective_coordination_number": 5.47, "oxygen_bond_angstrom": 2.557, "share_of_its_oxygens_on_Si": 0.74, "share_of_its_oxygens_on_Hf": 0.48}}, "Si_O_Si_bridges": 41, "oxygens_on_one_Si": 15, "O_O_bonds": 0}, "structure_from_the_learned_potentials": {"cell_angstrom": [10.5, 10.5, 28.0], "elements": "Si O O O O O O O O O Si O Si O O Si Si Si O O O O Si O O O O O Si O O Si O O O Si Si O O O O O O O O Si O Si O O Si Si Si O Si Si Si Si O O Si O O Si O O O Si O O Si O O O Hf Hf Hf O O Hf Hf O O O O Hf O O O Hf O O Hf O O O Hf O O Hf Hf Hf O Hf O O O O Hf O Hf O O O Hf Hf O O O O Hf O Hf O Hf O O O O Hf O O O O O O O Hf O O O O Hf Hf O Sr O Li Sr Li O Sr Sr O Li O Li O", "tags": "10111111100010110000100100100100111111000100100010111111100011001100011121121111111122221112121212122121122122222111212221212212122211211121122211111111111111", "positions_angstrom": [[8.565, 4.355, 12.583], [1.604, 3.578, 8.513], [9.036, 1.692, 9.431], [0.671, 10.418, 10.224], [7.374, 3.667, 13.396], [8.054, 9.848, 9.879], [8.746, 3.457, 11.193], [5.344, 4.636, 10.403], [5.461, 9.718, 10.585], [5.848, 6.997, 8.875], [1.526, 3.075, 6.98], [8.261, 9.441, 5.248], [8.582, 1.87, 10.973], [1.726, 1.472, 6.914], [9.881, 7.658, 11.786], [2.029, 6.709, 10.67], [8.939, 3.014, 5.895], [4.393, 4.19, 6.922], [9.164, 0.213, 7.372], [5.529, 4.785, 5.863], [0.762, 9.712, 12.762], [5.599, 0.946, 6.077], [9.341, 0.075, 5.754], [4.171, 4.018, 13.1], [7.541, 5.536, 7.433], [2.897, 3.779, 6.316], [4.778, 0.907, 14.296], [0.413, 10.182, 5.492], [8.28, 0.438, 8.692], [1.383, 5.282, 10.679], [4.138, 5.215, 8.154], [7.196, 8.347, 5.881], [1.29, 1.863, 12.176], [7.35, 8.319, 11.628], [1.98, 7.451, 12.146], [0.577, 8.067, 12.802], [1.578, 9.335, 9.369], [4.286, 1.533, 9.988], [1.435, 9.415, 7.732], [3.192, 10.084, 5.844], [8.231, 4.339, 5.191], [8.057, 5.826, 12.085], [5.116, 2.912, 7.617], [6.744, 0.899, 8.407], [8.4, 6.798, 9.652], [7.1, 5.345, 5.873], [7.702, 2.66, 6.918], [7.386, 6.855, 8.377], [3.04, 9.627, 10.03], [7.171, 6.848, 5.193], [0.522, 0.468, 11.772], [4.82, 5.85, 9.493], [5.202, 9.838, 13.891], [7.098, 1.244, 11.244], [4.38, 0.002, 9.643], [8.423, 7.185, 11.262], [6.948, 9.913, 11.256], [1.708, 10.411, 6.476], [7.702, 8.119, 7.41], [9.097, 1.572, 5.103], [3.649, 1.478, 15.306], [10.013, 4.337, 13.313], [4.488, 10.1, 8.073], [6.295, 1.896, 7.215], [1.284, 7.774, 9.664], [5.32, 9.204, 15.405], [5.653, 8.899, 5.898], [4.717, 10.113, 6.464], [10.487, 3.394, 6.405], [4.239, 3.02, 15.651], [3.775, 4.321, 14.592], [3.663, 6.713, 10.322], [4.708, 5.951, 22.897], [8.869, 5.826, 18.509], [5.281, 5.938, 17.228], [6.146, 9.454, 21.37], [0.901, 2.986, 13.941], [3.675, 9.566, 18.765], [1.291, 8.054, 17.089], [7.746, 0.689, 18.713], [2.4, 7.821, 18.706], [3.932, 7.469, 17.42], [6.374, 2.472, 19.266], [6.32, 5.929, 19.203], [2.266, 5.953, 22.846], [0.896, 2.453, 21.365], [9.958, 9.453, 22.897], [5.032, 0.704, 21.079], [1.543, 5.992, 19.171], [5.097, 2.588, 17.667], [6.426, 9.489, 19.128], [10.28, 7.703, 21.082], [5.232, 9.387, 17.416], [5.033, 7.702, 21.084], [9.027, 0.512, 17.082], [10.282, 4.204, 21.081], [10.279, 9.442, 17.613], [2.266, 2.454, 22.838], [4.47, 5.614, 15.341], [8.812, 4.202, 22.474], [6.149, 2.453, 21.375], [7.7, 4.293, 18.823], [9.958, 5.953, 22.897], [7.884, 7.652, 18.68], [0.546, 7.559, 14.305], [5.032, 4.202, 21.083], [2.308, 0.701, 20.883], [2.179, 1.595, 14.77], [0.897, 5.954, 21.371], [2.266, 9.457, 22.844], [3.56, 4.201, 22.471], [7.517, 2.456, 22.853], [7.56, 4.199, 20.89], [9.076, 7.991, 17.053], [2.19, 4.099, 18.749], [10.385, 2.22, 17.217], [7.56, 0.708, 20.89], [1.057, 2.349, 19.228], [7.559, 7.703, 20.889], [4.707, 9.452, 22.894], [3.56, 0.701, 22.469], [8.826, 2.623, 18.47], [6.146, 5.952, 21.373], [6.275, 0.832, 17.279], [3.561, 7.701, 22.472], [7.516, 9.456, 22.844], [6.573, 10.13, 13.03], [2.31, 4.205, 20.884], [1.141, 9.45, 19.261], [8.811, 7.702, 22.473], [9.96, 2.452, 22.894], [10.28, 0.702, 21.079], [2.13, 4.434, 14.664], [0.902, 3.985, 17.221], [4.707, 2.45, 22.897], [6.476, 4.148, 17.176], [8.938, 9.467, 19.133], [2.458, 0.687, 18.741], [7.517, 5.954, 22.846], [6.443, 7.661, 17.266], [10.005, 2.416, 15.251], [2.309, 7.703, 20.888], [0.897, 9.453, 21.369], [8.812, 0.702, 22.473], [1.098, 0.606, 17.254], [2.988, 7.648, 14.821], [9.458, 0.964, 12.029], [5.787, 4.513, 12.36], [7.623, 1.551, 14.371], [0.313, 4.567, 9.361], [3.576, 2.364, 18.921], [10.398, 6.153, 16.22], [2.867, 3.339, 10.62], [4.091, 8.985, 13.168], [4.031, 8.483, 11.414], [3.807, 0.829, 16.823], [5.783, 2.612, 10.197], [3.97, 4.604, 17.968]]}, "structure_after_r2SCAN": {"cell_angstrom": [10.5, 10.5, 28.0], "elements": "Si O O O O O O O O O Si O Si O O Si Si Si O O O O Si O O O O O Si O O Si O O O Si Si O O O O O O O O Si O Si O O Si Si Si O Si Si Si Si O O Si O O Si O O O Si O O Si O O O Hf Hf Hf O O Hf Hf O O O O Hf O O O Hf O O Hf O O O Hf O O Hf Hf Hf O Hf O O O O Hf O Hf O O O Hf Hf O O O O Hf O Hf O Hf O O O O Hf O O O O O O O Hf O O O O Hf Hf O Sr O Li Sr Li O Sr Sr O Li O Li O", "tags": "10111111100010110000100100100100111111000100100010111111100011001100011121121111111122221112121212122121122122222111212221212212122211211121122211111111111111", "positions_angstrom": [[8.661, 4.381, 12.61], [1.604, 3.578, 8.513], [9.032, 1.713, 9.413], [0.675, 10.351, 10.147], [7.451, 3.69, 13.381], [8.094, 9.853, 9.882], [8.943, 3.434, 11.27], [5.522, 4.625, 10.315], [5.509, 9.726, 10.496], [5.848, 6.997, 8.875], [1.526, 3.075, 6.98], [8.261, 9.441, 5.248], [8.636, 1.876, 10.966], [1.726, 1.472, 6.914], [9.882, 7.769, 11.688], [2.027, 6.638, 10.631], [8.939, 3.014, 5.895], [4.393, 4.19, 6.922], [9.164, 0.213, 7.372], [5.529, 4.785, 5.863], [0.863, 9.721, 12.698], [5.599, 0.946, 6.077], [9.341, 0.075, 5.754], [4.366, 3.659, 12.65], [7.541, 5.536, 7.433], [2.897, 3.779, 6.316], [4.18, 0.297, 13.75], [0.413, 10.182, 5.492], [8.28, 0.438, 8.692], [1.34, 5.231, 10.69], [4.138, 5.215, 8.154], [7.196, 8.347, 5.881], [1.338, 1.838, 12.002], [7.329, 8.281, 11.558], [1.948, 7.394, 12.087], [0.587, 8.092, 12.718], [1.614, 9.27, 9.336], [4.283, 1.518, 9.987], [1.435, 9.415, 7.732], [3.192, 10.084, 5.844], [8.231, 4.339, 5.191], [8.158, 5.833, 12.066], [5.116, 2.912, 7.617], [6.744, 0.899, 8.407], [8.423, 6.777, 9.624], [7.1, 5.345, 5.873], [7.702, 2.66, 6.918], [7.386, 6.855, 8.377], [3.067, 9.568, 10.017], [7.171, 6.848, 5.193], [0.562, 0.425, 11.669], [4.875, 5.802, 9.465], [5.155, 9.462, 13.558], [7.148, 1.275, 11.256], [4.374, -0.001, 9.627], [8.449, 7.194, 11.216], [6.974, 9.895, 11.202], [1.708, 10.411, 6.476], [7.702, 8.119, 7.41], [9.097, 1.572, 5.103], [3.529, 1.143, 14.936], [10.078, 4.462, 13.414], [4.488, 10.1, 8.073], [6.295, 1.896, 7.215], [1.338, 7.699, 9.592], [5.284, 8.91, 15.085], [5.653, 8.899, 5.898], [4.717, 10.113, 6.464], [10.487, 3.394, 6.405], [4.415, 2.572, 15.102], [3.993, 3.941, 14.148], [3.667, 6.568, 10.316], [4.88, 5.463, 22.422], [9.014, 5.331, 18.017], [5.479, 5.431, 16.77], [6.319, 8.966, 20.896], [0.922, 2.911, 13.701], [3.811, 9.102, 18.286], [1.439, 7.521, 16.672], [7.909, 0.221, 18.219], [2.545, 7.334, 18.259], [4.115, 6.936, 17.046], [6.539, 1.992, 18.799], [6.482, 5.425, 18.732], [2.438, 5.465, 22.371], [1.068, 1.965, 20.891], [10.131, 8.965, 22.422], [5.204, 0.216, 20.605], [1.7, 5.497, 18.732], [5.198, 2.115, 17.244], [6.612, 8.984, 18.686], [10.453, 7.215, 20.608], [5.386, 8.833, 17.033], [5.205, 7.214, 20.609], [9.174, 0.054, 16.584], [10.454, 3.716, 20.606], [10.436, 8.95, 17.103], [2.438, 1.965, 22.364], [4.759, 5.194, 14.873], [8.984, 3.713, 22.0], [6.322, 1.965, 20.901], [7.866, 3.787, 18.347], [10.131, 5.464, 22.422], [8.052, 7.172, 18.21], [0.532, 7.569, 14.205], [5.204, 3.714, 20.608], [2.48, 0.212, 20.409], [2.016, 1.546, 14.713], [1.069, 5.466, 20.896], [2.438, 8.968, 22.369], [3.732, 3.712, 21.997], [7.689, 1.967, 22.378], [7.732, 3.71, 20.415], [9.192, 7.515, 16.591], [2.346, 3.627, 18.27], [10.563, 1.745, 16.734], [7.732, 0.22, 20.416], [1.213, 1.878, 18.735], [7.731, 7.214, 20.414], [4.879, 8.964, 22.42], [3.732, 0.213, 21.994], [9.007, 2.132, 18.011], [6.318, 5.463, 20.898], [6.39, 0.352, 16.837], [3.733, 7.213, 21.998], [7.689, 8.968, 22.369], [6.54, 10.093, 12.918], [2.482, 3.716, 20.41], [1.292, 8.97, 18.791], [8.983, 7.214, 21.998], [10.132, 1.963, 22.42], [10.453, 0.214, 20.604], [2.369, 4.259, 14.235], [1.076, 3.527, 16.728], [4.88, 1.962, 22.423], [6.638, 3.623, 16.704], [9.111, 9.0, 18.639], [2.6, 0.229, 18.279], [7.689, 5.466, 22.371], [6.612, 7.166, 16.78], [9.948, 2.196, 14.877], [2.481, 7.214, 20.414], [1.069, 8.965, 20.894], [8.984, 0.214, 21.999], [1.236, 0.095, 16.795], [3.081, 7.144, 14.417], [9.513, 0.91, 11.97], [5.959, 4.535, 12.202], [7.637, 1.463, 14.256], [0.297, 4.504, 9.366], [3.742, 1.904, 18.574], [10.438, 5.698, 15.722], [2.944, 3.369, 10.51], [4.425, 8.303, 12.792], [4.329, 8.261, 11.018], [3.837, 0.555, 16.435], [5.793, 2.54, 10.347], [4.118, 4.082, 17.441]]}, "run_times": ["melt and quench of 2 cells with the learned potential PET-MAD, 64 runs (158 atoms): 2,682 to 5,552 s each on 4 vCPUs (AMD EPYC, Intel Xeon).", "r²SCAN relaxation, 128 runs (158 atoms): 75 to 1,528 s each on 16 vCPUs (AMD EPYC, Intel Xeon).", "HSE06 single point, 4 runs (158 atoms): 374 to 922 s each on 16 vCPUs (AMD EPYC, Intel Xeon)."]}